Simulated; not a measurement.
{"formula": "Ca4Bi2O9", "space_group": "P-3c1", "property": "Seebeck coefficient against doping and temperature", "of": {"carriers": "holes"}, "method": {"name": "Boltzmann equation at a constant relaxation time, on r²SCAN's bands with spin–orbit coupling", "program": "The DFT code and BoltzTraP2 26.3.1", "known_error": "In our only tests with gaps over 1 eV in r²SCAN, on three oxides and TiCoSb, whose gaps reach 2.2 eV, it fell short of all 14 measured coefficients, typically by a third. Our checks add no k-points between the lines that a note describes, so a value can occasionally be off by several times what they show, above all where many bands cross near an edge, as in a supercell."}, "notes": ["Each mass is that of one parabolic band with as many holes and the same conductivity or Seebeck coefficient.", "The values without an axis are for grains of all orientations side by side.", "While one sign of carrier conducts, the coefficient depends on how the relaxation time changes with energy, and not on its length. The second set of values has scattering in proportion to the density of states, which in doped crystals missed measurements by more, nearly always falling short, and sometimes had the wrong sign.", "Doping only moves the Fermi level in the static crystal's bands, which is crude at 10²¹ per cm³. Phonon drag and polarons are left out, and whether the crystal can be so doped or so heated isn't calculated.", "The remaining notes are on the crystal's structure and ground state.", "The gap in r²SCAN is typically 20 to 30% too narrow, by our tests."], "caution": "Some of these results are doubtful; see the notes after them.", "structure": {"cell": {"a": 5.753, "c": 15.122}, "sites": [["Ca", "4d", "1/3", "2/3", 0.0227], ["Ca", "4d", "1/3", "2/3", 0.3075], ["Bi", "4c", 0, 0, 0.1451], ["O", "6f", 0.2689, 0, 0.25], ["O", "12g", 0.0387, 0.3432, 0.9125]], "relaxed_in": "r²SCAN", "starting_structure": "a calculated one from the Alexandria database"}, "values": {"net_doping_per_cm3": [1e+18, 1e+19, 1e+20, 1e+21], "seebeck_coefficient_microvolt_per_K": {"300 K": [720, 522, 325, 135], "600 K": [799, 600, 402, 207], "900 K": [845, 647, 449, 252]}, "seebeck_coefficient_with_scattering_by_density_of_states_microvolt_per_K": {"300 K": [674, 476, 279, 89], "600 K": [754, 555, 357, 160], "900 K": [803, 605, 407, 209]}, "seebeck_coefficient_by_axis_microvolt_per_K": {"a": {"300 K": [716, 518, 321, 132], "600 K": [801, 603, 405, 211], "900 K": [852, 654, 456, 260]}, "c": {"300 K": [725, 526, 329, 137], "600 K": [796, 598, 400, 203], "900 K": [838, 639, 441, null]}}, "conductivity_over_relaxation_time_1e18_per_ohm_m_s": {"300 K": [0.0071, 0.071, 0.7, 5.9], "600 K": [0.0037, 0.037, 0.36, 3.2], "900 K": [0.0023, 0.023, 0.23, 2.1]}, "conductivity_over_relaxation_time_by_axis_1e18_per_ohm_m_s": {"a": {"300 K": [0.0055, 0.055, 0.53, 4.4], "600 K": [0.0028, 0.028, 0.28, 2.5], "900 K": [0.0018, 0.018, 0.18, 1.6]}, "c": {"300 K": [0.01, 0.1, 1.0, 8.8], "600 K": [0.0055, 0.055, 0.54, 4.8], "900 K": [0.0033, 0.033, 0.33, null]}}, "fermi_level_below_the_valence_band_top_eV": {"300 K": [-0.16, -0.1, -0.04, 0.03], "600 K": [-0.39, -0.27, -0.15, -0.03], "900 K": [-0.64, -0.46, -0.28, -0.1]}, "conductivity_mass_in_electron_masses": {"300 K": [3.9, 4.0, 4.0, 4.8], "600 K": [7.6, 7.6, 7.7, 8.7], "900 K": [12, 12, 12, 13]}, "seebeck_mass_in_electron_masses": {"300 K": [5.8, 5.8, 5.8, 5.2], "600 K": [5.3, 5.3, 5.3, 5.1], "900 K": [5.1, 5.1, 5.1, 5.0]}, "highest_power_factor_over_relaxation_time_1e10_W_per_m_K2_s": {"300 K": 12, "600 K": 14, "900 K": 13}, "doping_at_that_power_factor_per_cm3": {"300 K": 5e+20, "600 K": 1e+21, "900 K": 1e+21}, "seebeck_coefficient_at_that_power_factor_microvolt_per_K": {"300 K": 184, "600 K": 207, "900 K": 252}, "gap_of_these_bands_eV": 2.12}, "ground_state": {"method": "r²SCAN", "program": "dft", "energy_above_hull_meV_per_atom": 7, "magnetic_order": "none"}, "notes_on_the_results": {"notes": ["The bands have a gap of 2.12 eV, against a gap of 2.09 eV without spin–orbit coupling.", "The sums count the calculated bands' states within 1.2 eV of the band edges, with BoltzTraP2's limit on the Fermi function's argument (fd._FD_XMAX) set to 60. For the second set, our script finds the mean squared velocity at each energy in bins of 0.005 meV, on up to eight randomly shifted k-meshes.", "BoltzTraP2 interpolated the bands from 540 k-points that symmetry leaves distinct, and misses further points near the edges by about 1 meV. The crystal's lattice planes lie up to 15.1 Å apart, so each k-point near a band edge was put on a line of 16 across the zone, at right angles to those planes. As a check, the sums were repeated with lines of half as many, and with a Fourier series that is smoother from one line to the next, each time with other random shifts. That changes the given tables of Seebeck coefficients and conductivities by 5% or less, with a coefficient's size taken as at least 86 μV/K and at most 500. Any that it changes by over 5%, or doesn't give, is null, as is an axis's coefficient wherever its conductivity is. So is any mass or power factor that rests on one, or itself changes by over 10%, or whose best doping isn't settled.", "The highest power factor is sought among the dopings of 10¹⁷ to 10²¹ per cm³ that give the coefficient the carriers' own sign, and leave the Fermi level within 0.5 eV of the gap. At 600 and 900 K it is still rising at one of those limits.", "The remaining notes are on the crystal's structure and ground state.", "The crystal lies 7 meV per atom above another structure of this formula, one built by analogy with a form of Ca₄Nb₂O₉, in space group P2_1/c."]}, "run_times": {"this_property": ["r²SCAN+SOC single point with band energies, 2 runs (30 atoms, 36 k-points): 89 s (bands at 19 k-points) and 1.7 min (bands at 6 k-points) on 4 vCPUs.", "r²SCAN+SOC single point with band energies (30 atoms, 36 k-points, bands at 72 k-points): 89 s on 16 vCPUs (AMD EPYC).", "r²SCAN+SOC single point with band energies, 3 runs (30 atoms, 36 k-points, bands at 163 k-points): 5.0 to 8.5 min each on 16 vCPUs (Intel Xeon), summing to 19 min.", "BoltzTraP2, band interpolation and Boltzmann transport, 3 runs (30 atoms, 33 bands): from 24 s (276 irreducible k-points) to 40 s (540 irreducible k-points) on 4 vCPUs (AMD EPYC), summing to 98 s.", "Together these used 5.8 vCPU-hours."]}}